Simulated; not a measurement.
{"formula": "RbNiMnS3", "space_group": "P2_1/m", "property": "electric field gradients and quadrupole couplings", "method": {"name": "r²SCAN", "program": "dft", "known_error": "In our tests on 74 crystals, none a known magnet or with a U, 83 quadrupole couplings lay typically 10% from the measured ones, but small ones can be far off, and in four salts with nearly degenerate d orbitals Fe's Mössbauer splittings were mostly 1.6 to 3 times too large."}, "notes": ["The gradients are for atoms at rest. Vzz is the tensor's principal value of largest size. A coupling is the size of eQVzz/h, for the isotope's tabulated quadrupole moment Q (Stone, IAEA, INDC(NDS)-0833, 2021). A site's number counts its element's sites in the structure's order.", "The gradients are those of the magnetic state, whose order, uneven filling of the orbitals or slight distortion can give a site a gradient or an asymmetry that the structure's symmetry forbids. Where it makes a site's atoms differ, the largest is given. An NQR line leaves out the hyperfine field of that order, which would split it.", "The remaining notes are on the crystal's structure and ground state.", "Without a U, r²SCAN can turn an insulating sulfide or selenide with moments into a metal, as r²SCAN did GaV₄S₈ in our tests, though most such metals had no gap in HSE06 either.", "r²SCAN can give a metal moments that are too large, or that the real one lacks, and can choose the wrong order."], "caution": "Some of these results are doubtful; see the notes after them.", "values": {"sites": {"Rb": {"Vzz_1e21_V_per_m2": -5.29, "asymmetry": 0.84, "isotope": "87Rb", "quadrupole_coupling_size_MHz": 17.1, "highest_NQR_line_MHz": 9.48}, "Ni": {"Vzz_1e21_V_per_m2": null}, "Mn": {"Vzz_1e21_V_per_m2": -1.14, "asymmetry": 0.27, "Vzz_axis": "along b", "isotope": "55Mn", "quadrupole_coupling_size_MHz": 9.07, "highest_NQR_line_MHz": 2.68}, "S1": {"Vzz_1e21_V_per_m2": -1.38, "asymmetry": 0.26, "isotope": "33S", "quadrupole_coupling_size_MHz": 2.32, "highest_NQR_line_MHz": 1.17}, "S2": {"Vzz_1e21_V_per_m2": -3.99, "asymmetry": 0.86, "isotope": "33S", "quadrupole_coupling_size_MHz": 6.7, "highest_NQR_line_MHz": 3.74}, "S3": {"Vzz_1e21_V_per_m2": -2.97, "asymmetry": 0.76, "isotope": "33S", "quadrupole_coupling_size_MHz": 4.98, "highest_NQR_line_MHz": 2.72}}}, "structure": {"cell": {"a": 8.648, "b": 3.561, "c": 9.415, "beta": 109.67}, "sites": [["Rb", "2e", 0.2025, 0.25, 0.2314], ["Ni", "2e", 0.0792, 0.25, 0.5939], ["Mn", "2e", 0.6517, 0.25, 0.1342], ["S", "2e", 0.1554, 0.25, 0.8471], ["S", "2e", 0.5214, 0.25, 0.8465], ["S", "2e", 0.8053, 0.25, 0.4685]], "relaxed_in": "r²SCAN", "starting_structure": "a calculated one from the Open Quantum Materials Database"}, "ground_state": {"method": "r²SCAN", "program": "dft", "energy_above_hull_meV_per_atom": 77, "magnetic_order": "antiferromagnetic"}, "notes_on_the_results": {"notes": ["In 10²¹ V/m², Vzz comes out as −1.51 (asymmetry 0.93) at Ni. That isn't given as a value, since it changes much with the k-points.", "By Löwdin's projections, Mn's d orbitals hold 5.33 electrons, and dxy + dx²−y² − (dxz + dyz)/2 − dz² is +0.07, with z along the axis of Vzz. These counts move charge from anions to cations, so they compare only between sites with like neighbours, and to about 0.03 electron. A positive imbalance makes Vzz more positive, but uneven p orbitals, which aren't counted, often outweigh it.", "At Rb, S1, S2 and S3, a coarser mesh of k-points may change the gradient by up to a quarter, or by 0.04 × 10²¹ V/m² where it is small.", "Where the asymmetry is near 1, Vzz's sign and axis say little."]}, "run_times": {"this_property": ["r²SCAN single point with electric field gradients, 2 runs (24 atoms, spin-polarised): 3.5 min (168 k-points) and 6.6 min (360 k-points) on 16 vCPUs (Intel Xeon).", "r²SCAN single point (24 atoms, 192 k-points, spin-polarised): 3.3 min on 16 vCPUs (Intel Xeon).", "Together these used 3.6 vCPU-hours."]}}